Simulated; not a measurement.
{"formula": "CaMg2As2", "space_group": "P-3m1", "property": "elastic stiffness", "method": {"name": "r²SCAN, from the stresses under strains of about 1% with the atoms relaxed, at 0 K", "program": "dft", "known_error": "In our tests of r²SCAN on semiconductors and insulators without moments, the bulk modulus was typically 6% from the measured one (167 crystals), and the shear modulus 4%, mostly too high (57)."}, "notes": ["The constants are the independent ones, in Voigt's notation, with x along a and y in the plane of a and b.", "The first three moduli are a polycrystal's, as Hill's means of Reuss's and Voigt's bounds, and they give the sound speeds and the Debye temperature. The hydrostatic bulk modulus is a single crystal's, in the limit of zero pressure. The minimum conductivity is Cahill's estimate of what vibrations alone would carry in the same solid fully disordered, at high temperature, and isn't the crystal's.", "An elastically stable crystal can still have unstable vibrations.", "The remaining notes are on the crystal's structure and ground state.", "The gap in r²SCAN is typically 20 to 30% too narrow, by our tests."], "structure": {"cell": {"a": 4.347, "c": 7.116}, "sites": [["Ca", "1a", 0, 0, 0], ["Mg", "2d", "1/3", "2/3", 0.3662], ["As", "2d", "1/3", "2/3", 0.7493]], "relaxed_in": "r²SCAN", "starting_structure": "a measured one from the Crystallography Open Database"}, "values": {"bulk_modulus_GPa": 54.9, "shear_modulus_GPa": 40.6, "young_modulus_GPa": 97.7, "poisson_ratio": 0.2, "elastically_stable": true, "elastic_constants_GPa": {"C11": 113, "C12": 35.5, "C13": 26.1, "C33": 96.0, "C44": 43.4, "C14": -0.3}, "density_g_per_cm3": 3.4, "hydrostatic_bulk_modulus_GPa": 54.6, "bulk_modulus_bounds_GPa": [54.6, 55.2], "shear_modulus_bounds_GPa": [40.4, 40.7], "universal_anisotropy_index": 0.04, "bulk_over_shear_modulus": 1.35, "young_moduli_along_x_y_z_GPa": [98.2, 98.2, 86.8], "linear_compressibilities_along_x_y_z_per_TPa": [5.43, 5.43, 7.47], "longitudinal_sound_speed_km_per_s": 5.66, "transverse_sound_speed_km_per_s": 3.45, "mean_sound_speed_km_per_s": 3.81, "debye_temperature_K": 398, "minimum_lattice_thermal_conductivity_W_per_m_K": 0.86}, "measured": ["Measured: density 3.4 g/cm³ (Al2CaSi2 type, X-ray density)."], "ground_state": {"method": "r²SCAN", "program": "dft", "energy_above_hull_meV_per_atom": 0, "magnetic_order": "none"}, "run_times": {"this_property": ["r²SCAN relaxation in a fixed cell for the elastic constants, 4 runs (5 atoms, 196 k-points): from 12 s to 26 s (both of those: 3 steps) on 4 vCPUs (AMD EPYC), summing to 65 s."]}}